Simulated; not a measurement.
{"formula": "BaFe2Se4", "space_group": "I4/m", "property": "orbital make-up of the electronic states", "method": {"name": "r²SCAN, with Löwdin's projections of the states", "program": "our DFT code", "known_error": "In our tests on 61 crystals, our DFT code and VASP agreed within 0.05 eV on a centre and 1 point on a share nine times in ten, but another choice of orbitals often changes a share by 10 to 60% of itself, and typically moves a centre by 0.1 eV, or by 0.3 for an early metal's d and 0.7 for a metal's p."}, "notes": ["Our DFT code projects the states on free atoms' orbitals, made orthogonal by Löwdin's method, and our own script averages over energy, so counts and shares are approximate.", "A shell's centre is the mean energy of the middle 80% of its filled states, over all its element's atoms, and its marks are the means around their 10% and 90% points. Its count includes its share of the bonds, so a formally empty shell has one too.", "Energies are from the valence-band top, and states are counted down to −12 eV, or −17 for Ba 5p and Se 4p. A shell may have gaps between its marks, so its centre is a mean and needn't be a level. Weight in a distant band can pull a mark far out, and the centre too.", "The shares of the highest filled and the lowest empty state are means over any states that are degenerate with them. Those within 0.3 eV can differ, since a flatter band nearby can outweigh that state.", "The rest of the states lies in shells that aren't named, such as most elements' outer s, or in no orbital, as between the atoms. Most metals' empty p shells aren't projected on, so their neighbours' counts and shares take in part of that weight.", "The empty d shell of Ba is projected on for the shares, and not for the counts.", "The d shell of Ba is wide enough to take in part of the neighbours' states, so its weight in the filled states can be too high.", "These states are calculated without spin–orbit coupling, which would split Ba 5p and Se 4p.", "The remaining notes are on the crystal's structure and ground state.", "A real form can lie above another if it is made at high pressure or temperature. DFT can also misrank two forms, as r²SCAN puts rutile above anatase, and hcp Co above bcc.", "r²SCAN can choose the wrong magnetic order, or give one to a crystal that really has none."], "caution": "The crystal's structure or ground state is in some doubt; see the notes after the results.", "structure": {"cell": {"a": 8.091, "c": 5.58}, "sites": [["Ba", "2a", 0, 0, 0], ["Fe", "4d", 0, 0.5, 0.25], ["Se", "8h", 0.1987, 0.3761, 0]], "relaxed_in": "r²SCAN", "starting_structure": "a calculated one from the Materials Project"}, "values": {"filled_shells": {"Ba 5p": {"electrons_per_atom": 6.0, "centre_eV": -13.35, "lower_mark_eV": -13.7, "upper_mark_eV": -12.6}, "Fe 3d": {"electrons_per_atom": 6.3, "centre_eV": -3.52, "lower_mark_eV": -4.8, "upper_mark_eV": -1.1}, "Se 4p": {"electrons_per_atom": 4.8, "centre_eV": -2.47, "lower_mark_eV": -4.6, "upper_mark_eV": -0.7}}, "shares_within_0.3_eV_of_the_valence_band_top_percent": {"Se 4p": 80, "Fe 3d": 15, "Ba 5d": 3, "the rest": 2}, "shares_within_0.3_eV_of_the_conduction_band_bottom_percent": {"Fe 3d": 76, "Se 4p": 16, "Ba 5d": 3, "the rest": 5}, "shares_of_the_highest_filled_state_percent": {"Se 4p": 82, "Fe 3d": 13, "Ba 5d": 3, "the rest": 2}, "shares_of_the_lowest_empty_state_percent": {"Fe 3d": 83, "Se 4p": 11, "Ba 5d": 3, "the rest": 3}}, "ground_state": {"method": "r²SCAN", "program": "our DFT code", "energy_above_hull_meV_per_atom": 14, "magnetic_order": "antiferromagnetic"}, "notes_on_the_results": {"notes": ["The highest energy at which Ba 5p holds most of the states is −13.08 eV, with no empty range between that and the next filled states.", "The remaining notes are on the crystal's structure and ground state.", "The crystal lies 14 meV per atom above another structure of this formula, one from our own calculations in space group Cccm.", "Without a U, the gap in r²SCAN of a compound with moments on an open d shell can be several times too narrow."]}, "run_times": {"this_property": ["Our DFT code, r²SCAN single point with density of states, 2 runs (7 atoms, 6×6×6 k-mesh, 12×12×12 k-mesh for the density of states, spin-polarised): 49 to 67 s each on 16 vCPUs (AMD EPYC).", "Of these, the runs added for the analysis of the shells (methods run: r²SCAN) used 18 vCPU-minutes.", "Of these, the runs added for the analysis of the band edges (methods run: r²SCAN) used 13 vCPU-minutes.", "A calculation may also rest on runs that weren't added for it."]}}